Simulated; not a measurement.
{"formula": "YFe11Si", "space_group": "C2/m", "property": "magnetic moments under pressure", "method": {"name": "r²SCAN, from cells of slightly less and more volume with the shape and atoms relaxed, at 0 K", "program": "dft", "known_error": "In our tests of r²SCAN on three strongly magnetic metals, the net moment's fall with pressure was within 12% of the measured one in two of them, but three times too small in YFe₂, and in 29 crystals whose d ln m/d ln V was 1 or more, another meta-GGA found no magnetic order in half, and typically differed by a factor of two in the rest."}, "notes": ["The remaining notes are on the crystal's structure and ground state.", "r²SCAN puts the magnetic metals Cr, Fe and Co too low in energy beside many of their compounds, so one that has been made can seem unstable, most of all where that element is among its competing phases.", "r²SCAN can give a metal moments that are too large, or that the real one lacks, and can choose the wrong order."], "values": {"log_moment_slope_with_log_volume": 0.75, "hydrostatic_bulk_modulus_GPa": 130}, "structure": {"cell": {"a": 4.788, "b": 11.878, "c": 6.473, "beta": 112.22}, "sites": [["Y", "2a", 0, 0, 0], ["Fe", "2d", 0, 0.5, 0.5], ["Fe", "4e", 0.25, 0.25, 0], ["Fe", "8j", 0.1143, 0.3868, 0.2263], ["Fe", "8j", 0.1825, 0.1794, 0.3591], ["Si", "2c", 0, 0, 0.5]], "relaxed_in": "r²SCAN", "starting_structure": "a calculated one from the Alexandria database"}, "ground_state": {"method": "r²SCAN", "program": "dft", "energy_above_hull_meV_per_atom": 63, "magnetic_order": "ferromagnetic"}, "notes_on_the_results": {"notes": ["With 2% less and more volume (steps of 0.02 in ln V), and the shape and atoms relaxed, in the same magnetic order, the pressure changes by +2.74 and −2.48 GPa, which is a bulk modulus of 130 GPa. Each 1% of volume changes a by 0.30%, b by 0.24% and c by 0.44%, and the angles too.", "The integral of the spin density's size, which is 2.51 μB per atom, changes by −1.53% when squeezed and by +1.46% when stretched, so d ln m/d ln V is 0.75. The net moment changes by −0.407 and +0.400 μB per formula unit."]}, "run_times": {"this_property": ["r²SCAN relaxation in a fixed cell, 7 runs (13 atoms, 640 k-points, spin-polarised): from 69 s to 2.0 min (both of those: 3 steps) on 16 vCPUs (Intel Xeon), summing to 11 min."]}}